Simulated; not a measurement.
{"formula": "CuAu3Zn", "space_group": "C2/c", "property": "orbital make-up of the electronic states", "method": {"name": "r²SCAN, with Löwdin's projections of the states", "program": "our DFT code", "known_error": "In our tests on 61 crystals, our DFT code and VASP agreed within 0.05 eV on a centre and 1 point on a share nine times in ten, but another choice of orbitals often changes a share by 10 to 60% of itself, and typically moves a centre by 0.1 eV, or by 0.3 for an early metal's d and 0.7 for a metal's p."}, "notes": ["Our DFT code projects the states on free atoms' orbitals, made orthogonal by Löwdin's method, and our own script averages over energy, so counts and shares are approximate.", "A shell's centre is the mean energy of the middle 80% of its filled states, over all its element's atoms, and its marks are the means around their 10% and 90% points. Its count includes its share of the bonds, so a formally empty shell has one too.", "In our tests against measurement (in arXiv:1505.05245 and arXiv:2007.11150), r²SCAN put the d states of Zn and Cd 1.6 to 3.2 eV too high.", "Energies are from the Fermi level, and states are counted down to −12 eV, or −17 for Zn 3d. A shell may have gaps between its marks, so its centre is a mean and needn't be a level. Weight in a distant band can pull a mark far out, and the centre too.", "Densities of states are of both spins, and are converged to about 5%, except beside narrow peaks and in dips. Those at the Fermi level are averaged over about 0.1 eV, so beside a steep edge they take in its tail.", "These states are calculated without spin–orbit coupling, which would split Au 5d."], "caution": "Some of these results are doubtful; see the notes after them.", "values": {"filled_shells": {"Cu 3d": {"electrons_per_atom": 9.8, "centre_eV": -2.6, "lower_mark_eV": -4.5, "upper_mark_eV": -1.9}, "Au 5d": {"electrons_per_atom": 9.8, "centre_eV": -4.82, "lower_mark_eV": -6.7, "upper_mark_eV": -2.8}, "Zn 3d": {"electrons_per_atom": 10.0, "centre_eV": -7.81, "lower_mark_eV": -8.1, "upper_mark_eV": -6.6}}, "states_at_the_fermi_level_per_eV_per_atom": 0.26, "mean_states_per_eV_per_atom_in_ranges_from_the_fermi_level": {"−1.5 to 0 eV": 0.3, "−0.3 to 0 eV": 0.26, "0 to 0.3 eV": 0.27, "0 to 1.5 eV": 0.25}, "shares_at_the_fermi_level_percent": {"Au 5d": 16, "Cu 3d": 8, "the rest": 76}, "states_at_the_fermi_level_per_eV_per_atom_of_its_element": {"Cu 3d": 0.098, "Au 5d": 0.069, "Zn 3d": 0.006}}, "structure": {"cell": {"a": 4.57, "b": 15.117, "c": 4.572, "beta": 99.71}, "sites": [["Cu", "4e", 0, 0.152, 0.25], ["Au", "4e", 0, 0.5595, 0.25], ["Au", "4e", 0, 0.7503, 0.25], ["Au", "4e", 0, 0.9413, 0.25], ["Zn", "4e", 0, 0.3468, 0.25]], "relaxed_in": "r²SCAN", "starting_structure": "a calculated one from the Alexandria database"}, "ground_state": {"method": "r²SCAN", "program": "our DFT code", "energy_above_hull_meV_per_atom": 3, "magnetic_order": "none"}, "notes_on_the_results": {"notes": ["Within 1.5 eV of the Fermi level the density of states, per eV and atom and averaged over about 0.1 eV, is highest (0.34) at the lower end of that range. Within 1.5 eV of the Fermi level it is lowest (0.22) at the upper end of that range.", "The rest of the states lies in shells that aren't named, such as most elements' outer s, or in no orbital, as between the atoms. At the Fermi level it is so large that the named shells are a poor description. Most metals' empty p shells aren't projected on, so their neighbours' counts and shares take in part of that weight."]}, "run_times": {"this_property": ["Our DFT code, r²SCAN single point with density of states (10 atoms, 8×8×8 k-mesh, 15×15×15 k-mesh for the density of states): 1.7 min on 16 vCPUs (Intel Xeon)."]}}